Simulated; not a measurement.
{"title": "HCl splitting its H–Cl bond, from starts over Hf and O, on hydroxylated monoclinic HfO₂(001), with 7.6 bridging OH per nm²", "sort": "an etchant's dissociation", "process": "chemical etching, by neutral molecules or atoms in a vacuum, with no ions, light or solvent", "equation": "the surface + HCl(g) → Cl (on 1 Hf) + H (on 1 O)", "notation": "A star marks an atom that is bound to the rest of the solid, a dot a dangling bond, and (g) one molecule or atom in the gas.", "surface": "hydroxylated monoclinic HfO₂(001), with 7.6 bridging OH per nm².", "molecules": ["HCl, hydrogen chloride"], "series": [{"series": "A molecule parts over two of the surface's atoms (the proton's relay: none; the surface: hydroxylated monoclinic HfO₂(001), with 7.6 bridging OH per nm²; the atoms to which its halves are drawn: Hf and O)", "what_changes": "the etchant", "here": "HCl"}, {"series": "A molecule parts over two of the surface's atoms (the etchant: HCl; the proton's relay: none; the atoms to which its halves are drawn: a cation and O)", "what_changes": "the surface and its site", "here": "hydroxylated monoclinic HfO₂(001), with 7.6 bridging OH per nm²; Hf and O"}], "method": {"slab": "The slab was cut from the bulk crystal, with 4 trilayers, of which the lowest is held. Water was split on it, at places that were sought with the learned potential PET-MAD and ranked in r²SCAN+rVV10. Its back has the same ending, which is held too. For this record DFT relaxed all but the 36 held atoms of the slab's 120 (Hf₃₂H₁₆O₇₂), in a periodic cell of 10.18 by 10.37 Å at 90° (1.06 nm²) that is 27.5 Å high.", "dft": "Plane-wave PAW DFT, with a cutoff of 540 eV (around which the plane waves fade out), the Γ point alone, Gaussian smearing of 0.01 eV and a dipole correction. Each gas is one molecule in a box, at the same cutoff. Structures were converged on r²SCAN+rVV10's own forces, to 0.03 eV/Å unless a doubt says otherwise, by our optimiser, in which a learned potential only chooses the next point. Each energy is then a single point with a search for lower electronic states, magnetic ones included. The values in HSE06-D3(BJ), rev-vdW-DF2, RPBE and ωB97M-V are such single points on r²SCAN+rVV10's structures, and not those methods' own minima or saddles. RPBE has no dispersion term, so can put a state that dispersion binds, as it does a large adsorbed molecule, far too high.", "search": "Paths were searched with the potential PET-MAD (PET-MAD-S 1.6, learned from r²SCAN without spin), with D3(BJ) added. From 4 choices of reacting atoms it relaxed 201 poses with the bonds half made, tried to climb from 14 of them to saddles, and drove the bonds from 16 other starts, and found 20 paths, repeats included. The choices were of these sorts: over two bonded atoms; over two atoms that aren't bonded. One of the lowest paths was then tried in DFT. A lower path, or another reaction altogether, may exist. Any barrier between the gas and the path's start wasn't searched for in DFT. Beside those counts, a second search from 25 new starts, with another learned potential, offered DFT one further path.", "zero_point_terms": "They are harmonic, from the vibrations of 12 atoms at and around the reacting bonds, with all the others held.", "warnings": "The optimiser's points go through the program's interface for dynamics, which can warn of a trajectory's energy whenever the search jumps to an unrelated structure. A real change of electronic state at a given structure shows against its single point, and is then listed as a doubt."}, "known_errors": ["This sort of step hasn't been checked against measurements. Where 17 saddles from the same search were set against experiments, mostly for small molecules on silicon and metals, r²SCAN+rVV10's energy from the gas was off by 0.38 eV on average (70% of their mean size), and too low in 16.", "In a random 44 steps with a whole barrier, a harder search from another seed moved that by a mean 0.04 eV (3%), and lowered no highest saddle by over 0.05 eV, but in two it found only a barrier 0.3 or 0.5 eV (5 or 48%) higher. Of eight with a partial or stray path, it lowered one by 1.05 eV (75% of those barriers' mean). Of 11 with no barrier, it gave a saddle in one. ", "Energies are electronic ones, extrapolated to no smearing, with no zero-point, thermal or entropy terms and no spin–orbit coupling. They hold for this slab and coverage, and the slab's size wasn't varied for this case."], "reacting_bonds": {"mechanism_searched": "The molecule's Cl is drawn towards Hf, but may end elsewhere. Its H is drawn towards O, but may end elsewhere.", "site_and_mechanism": "over two bonded atoms", "bonds_to_break": ["Cl121–H122"], "pairs_that_the_search_drew_together": ["Hf97–Cl121", "O108–H122"]}, "outcome": "No barrier was found along this path. DFT followed it downhill to the reacted state. It starts 0.27 eV below the reactants apart, with the gas's nearest atom 2.5 Å from one of the surface's. The gas can also stay whole, as the adsorbed complex, and the barrier from that is unknown.", "values": [{"quantity": "barrier from the path's start to its end", "definition": "No saddle was found, in r²SCAN+rVV10. The other methods didn't test that.", "eV": {"r²SCAN+rVV10": 0.0}}, {"quantity": "adsorption energy", "definition": "The energy of the adsorbed complex less that of the reactants apart. It's negative where the gas binds, before it reacts. Only places near the reacting sites were searched.", "eV": {"r²SCAN+rVV10": -0.4, "HSE06-D3(BJ)": -0.4, "rev-vdW-DF2": -0.34, "RPBE": 0.08, "ωB97M-V": -0.31}, "agreement": "The slab's 4 methods with dispersion agree on the sign, and span 0.09 eV, or 23% of r²SCAN+rVV10's value. RPBE, without dispersion, has the opposite sign to r²SCAN+rVV10.", "zero_point_term_to_add_eV": {"r²SCAN+rVV10": 0.06}}, {"quantity": "reaction energy", "definition": "The energy of the path's end less that of the reactants apart. It's negative where the step releases energy. The product is the minimum in which this path ends, and may not be the lowest.", "eV": {"r²SCAN+rVV10": -1.6, "HSE06-D3(BJ)": -1.64, "rev-vdW-DF2": -1.35, "RPBE": -0.73, "ωB97M-V": -1.64}, "agreement": "The slab's 4 methods with dispersion agree on the sign, and span 0.29 eV, or 18% of r²SCAN+rVV10's value. RPBE, without dispersion, has the same sign as r²SCAN+rVV10.", "zero_point_term_to_add_eV": {"r²SCAN+rVV10": 0.14}}], "notes": ["A separate search over sites and conformers found no product of this equation alone that lies more than 0.05 eV below this path's."], "states": {"about": "All of these are r²SCAN+rVV10's, unless a key names another method. An atom's number is its place in the cell, and a bonded neighbour is any atom within about 1.3 times the sum of the covalent radii, which at a saddle can be a mere contact. Energies count from the surface before the step, with any arriving gas far away. Stiff vibrations are the harmonic ones above 1300 cm⁻¹, of the atoms around the reacting bonds alone. A slab's gap and edges are those of the whole thin slab at its k-points, surface states and underside included, so they aren't the material's own. Where a molecule has no bound empty level, its LUMO is a state of its box. The dipole is the whole cell's, and is positive where its positive end is on top.", "in_order": [{"state": "the surface before the step", "is": "a minimum", "stiff_vibrations_per_cm": [3487, 3849], "bonded_neighbours_Å": {"Hf97": "O108 1.96, O91 2.05, O85 2.07, O113 2.13, O102 2.15, O84 2.20", "O108": "Hf97 1.96, Hf95 2.01"}, "bader_charges_e": {"Hf97": 2.69, "O108": -1.28}, "gap_eV": {"r²SCAN+rVV10": 4.83, "HSE06-D3(BJ)": 5.98}, "band_edges_from_the_vacuum_eV": {"r²SCAN+rVV10": {"highest_filled": -7.09, "lowest_empty": -2.26}, "HSE06-D3(BJ)": {"highest_filled": -7.83, "lowest_empty": -1.85}}, "dipole_e_Å": -0.01}, {"state": "the arriving gas", "is": "a molecule of HCl", "lengths_Å": {"Cl121–H122": 1.28}, "stiff_vibrations_per_cm": [2974], "bonded_neighbours_Å": {"Cl121": "H122 1.28", "H122": "Cl121 1.28"}, "bader_charges_e": {"Cl121": -0.29, "H122": 0.29}, "homo_lumo_gap_eV": {"r²SCAN+rVV10": 7.77, "HSE06-D3(BJ)": 8.29}}, {"state": "the adsorbed complex", "is": "a minimum off the path, the lowest that was found with the gas whole, which may lie at another site", "energy_eV": -0.4, "lengths_Å": {"Cl121–H122": 1.34, "H122–O102": 1.66, "H122–Hf94": 2.81}, "stiff_vibrations_per_cm": [2151, 3250, 3714], "bonded_neighbours_Å": {"Hf94": "O106 2.00, O89 2.05, O114 2.19, O86 2.21, O77 2.22, O81 2.23, O102 2.27", "O102": "H111 0.99, Hf97 2.18, Hf94 2.27", "Cl121": "H122 1.34", "H122": "Cl121 1.34"}, "bader_charges_e": {"Hf94": 2.72, "O102": -1.32, "Cl121": -0.45, "H122": 0.4, "sum over the atoms from the gas": -0.05}, "gap_eV": {"r²SCAN+rVV10": 4.81, "HSE06-D3(BJ)": 5.97}, "dipole_e_Å": -0.18}, {"state": "the path's start", "is": "no minimum, but the point from which DFT's free relaxation began, as the potential's search placed it", "energy_eV": -0.27, "lengths_Å": {"Cl121–H122": 1.29, "Hf97–Cl121": 4.26, "O108–H122": 2.51}}, {"state": "the path's end", "is": "a minimum", "energy_eV": -1.6, "lengths_Å": {"Cl121–H122": 2.28, "Hf97–Cl121": 2.58, "O108–H122": 0.97}, "stiff_vibrations_per_cm": [3609, 3653, 3877], "bonded_neighbours_Å": {"Hf97": "O91 2.05, O102 2.11, O85 2.11, O113 2.14, O108 2.17, O84 2.25, Cl121 2.58", "O108": "H122 0.97, Hf95 2.13, Hf97 2.17", "Cl121": "Hf97 2.58", "H122": "O108 0.97"}, "bader_charges_e": {"Hf97": 2.72, "O108": -1.3, "Cl121": -0.73, "H122": 0.61, "sum over the atoms from the gas": -0.12}, "gap_eV": {"r²SCAN+rVV10": 4.64, "HSE06-D3(BJ)": 5.71}, "dipole_e_Å": -0.17}]}, "structures": {"about": "Positions in Å of the reacting groups and the atoms that hold them, with the vacuum along +z. The minima and saddles are r²SCAN+rVV10's. The slab is periodic in its plane, so two bonded atoms may be printed a cell apart.", "the path's start": "O84 7.80 1.28 14.19; O85 8.27 -1.24 14.46; O91 10.09 1.75 15.28; Hf95 6.77 2.76 15.55; Hf97 8.84 0.21 15.81; O102 10.66 -0.80 16.35; O108 7.48 1.28 16.75; O113 8.00 -1.32 17.03; Cl121 8.94 0.94 20.00; H122 7.99 0.79 19.15", "the path's end": "O84 7.78 1.29 14.28; O85 8.31 -1.21 14.50; O91 10.09 1.75 15.22; Hf95 6.70 2.83 15.46; Hf97 8.90 0.24 15.93; O102 10.69 -0.85 16.21; O108 7.16 1.22 16.78; O113 7.96 -1.36 17.00; Cl121 9.62 1.13 18.24; H122 7.43 1.40 17.69"}, "run_times": ["search for the step's paths with the learned potential PET-MAD and D3(BJ) (122 atoms): 2,644 s on 16 vCPUs (Intel Xeon).", "starts for a second search with the learned potential PET-MAD and D3(BJ) (122 atoms): 354 s on 8 vCPUs (AMD EPYC).", "searches for saddles and their ends with a learned potential, and not DFT (122 atoms): 4 s on one shared H100.", "single points on a second search's paths with the learned potential PET-MAD and D3(BJ) (122 atoms): 99 s on 4 vCPUs (AMD EPYC).", "r²SCAN+rVV10 relaxation, with the learned potential PET-MAD choosing the steps, 6 runs (120 to 122 atoms): 60 to 384 s each on 16 vCPUs (AMD EPYC, Intel Xeon).", "r²SCAN+rVV10 single point, with a search for lower electronic states, 8 runs (120 to 122 atoms): 77 to 276 s each on 16 vCPUs (AMD EPYC, Intel Xeon).", "r²SCAN+rVV10 relaxation of a molecule in the DFT code, with the learned potential PET-MAD choosing the steps (2 atoms): 11 s on 8 vCPUs (AMD EPYC).", "r²SCAN+rVV10 single point of a molecule in the DFT code, with a search for lower electronic states (2 atoms): 15 s on 8 vCPUs (AMD EPYC).", "r²SCAN+rVV10 search for saddles and their ends in the DFT code, with the learned potential PET-MAD choosing the steps (122 atoms): 159 s on 16 vCPUs (AMD EPYC).", "search for the lowest product with the learned potential PET-MAD and D3(BJ) (122 atoms): 611 s on 16 vCPUs (AMD EPYC).", "rev-vdW-DF2 single point of a molecule in the DFT code, with a search for lower electronic states (2 atoms): 12 s on 8 vCPUs (AMD EPYC).", "RPBE single point of a molecule in the DFT code, with a search for lower electronic states (2 atoms): 6 s on 8 vCPUs (AMD EPYC).", "HSE06-D3(BJ) single point of a molecule in the DFT code, with a search for lower electronic states (2 atoms): 14 s on 8 vCPUs (AMD EPYC).", "ωB97M-V single point of a molecule in the DFT code, with a search for lower electronic states (2 atoms): 33 s on 8 vCPUs (AMD EPYC).", "rev-vdW-DF2 single point, with a search for lower electronic states (120 atoms): 56 s on 16 vCPUs (AMD EPYC).", "RPBE single point, with a search for lower electronic states (120 atoms): 50 s on 16 vCPUs (AMD EPYC).", "HSE06-D3(BJ) single point, with a search for lower electronic states (120 atoms): 16 s on one H200.", "ωB97M-V single point, with a search for lower electronic states (120 atoms): 46 s on one H200.", "rev-vdW-DF2 single points on 2 structures in the DFT code, with a search for lower electronic states (122 atoms): 117 s on 16 vCPUs (AMD EPYC).", "RPBE single points on 2 structures in the DFT code, with a search for lower electronic states (122 atoms): 97 s on 16 vCPUs (AMD EPYC).", "HSE06-D3(BJ) single points on 2 structures in the DFT code, with a search for lower electronic states (122 atoms): 51 s on one H200.", "ωB97M-V single points on 2 structures in the DFT code, with a search for lower electronic states (122 atoms): 97 s on one H200.", "r²SCAN+rVV10 force constants by finite differences in the DFT code, 3 runs (120 to 122 atoms): 595 to 879 s each on 16 vCPUs (AMD EPYC).", "r²SCAN+rVV10 force constants by finite differences in the DFT code (2 atoms): 27 s on 8 vCPUs (AMD EPYC)."]}